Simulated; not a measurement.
{"formula": "Li4YSbO6", "space_group": "C2", "property": "band gap", "method": {"name": "HSE06, without phonons or spin–orbit coupling, but for the values that name the coupling", "program": "dft", "known_error": "In our tests on crystals other than halides to which it gave 4 to 6 eV, HSE06 missed 14 measured band gaps by 0.4 eV on average, nearly always too narrow, and 28 edges of absorption by as much, either way."}, "notes": ["The change that spin–orbit coupling makes to the gap is from HSE06 made self-consistent with it.", "Coordinates of k are in the reciprocal axes of the conventional cell."], "structure": {"cell": {"a": 5.394, "b": 9.614, "c": 5.199, "beta": 107.83}, "sites": [["Li", "2a", 0, 0, 0], ["Li", "2a", 0, 0.2812, 0], ["Li", "2a", 0, 0.6787, 0], ["Li", "2b", 0, 0.8153, 0.5], ["Y", "2b", 0, 0.4788, 0.5], ["Sb", "2b", 0, 0.1477, 0.5], ["O", "4c", 0.2158, 0, 0.734], ["O", "4c", 0.2202, 0.2964, 0.734], ["O", "4c", 0.2335, 0.1485, 0.2665]], "relaxed_in": "r²SCAN", "starting_structure": "a calculated one from the Open Quantum Materials Database"}, "values": {"band_gap_eV": 5.17, "gap_type": "indirect", "valence_top_at": "zone-boundary point k = (0, 1, 0)", "conduction_bottom_at": "Γ", "least_direct_gap_eV": 5.29, "least_direct_gap_at": "Γ", "band_gap_with_spin_orbit_eV": 5.17, "least_direct_gap_with_spin_orbit_eV": 5.29}, "ground_state": {"method": "r²SCAN", "program": "dft", "energy_above_hull_meV_per_atom": 45, "band_gap_eV": 4.17, "band_gap_with_spin_orbit_eV": 4.17, "magnetic_order": "none"}, "run_times": {"this_property": ["HSE06 single point with band energies, 2 runs (12 atoms): 5 s (30 k-points, bands at 1 k-point) and 12 s (36 k-points, bands at 3 k-points) on 16 vCPUs.", "HSE06+SOC single point with band energies (12 atoms, 30 k-points, bands at 1 k-point): 50 s on 16 vCPUs (Intel Xeon).", "Together these used 18 vCPU-minutes."]}}